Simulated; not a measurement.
{"material": "amorphous As₁₈Ge₁₄Ga₆Se₆₂", "family": "infrared chalcogenide glasses", "design": {"base": "Se", "second": "Ga", "second_percent": 6, "third": "As", "third_percent": 18, "fourth": "Ge", "fourth_percent": 14}, "nominal_atomic_percent": {"As": 18.0, "Ga": 6.0, "Ge": 14.0, "Se": 62.0}, "method": "One cell of this glass, which learned potentials quenched from the melt and DFT then relaxed. One cell's values scatter about the glass's. The melts were cooled under a load, which was chosen to bring six trial glasses near their measured densities. So fast a quench leaves more disorder than a real glass has, and the composition may really crystallise or unmix. VASP then calculated the cells in r²SCAN+rVV10 at one k-point, without spin. A learned potential proposes how the ions follow a strain or a field, and directions in which it slides are pinned. That can leave one cell's modulus a fifth too high. The moduli are Voigt's averages, an upper bound. Neighbours are counted within 0.4 Å of the sum of their covalent radii but not across four-membered rings, and their means are over the atoms. The mean bond length averages each kind of bond's median. The formation energy is from the elements' crystals and molecules, with no correction. The electrons' responses are plain r²SCAN's. The spectrum is of independent electrons on a finer mesh, with the empty bands raised by HSE06's shift. Tauc's line is fitted where α is 100,000 to 400,000 per cm. The index is at 1550 nm, from that spectrum alone. The index leaves out the defects' absorption, below the Tauc gap or under 0.25 eV in r²SCAN. A nearly gapless cell's index can be a fifth from the others'.", "check_against_measurements": {"summary": "Against measurements on chalcogenide films and glasses, this method's mean error, and its root-mean-square error in a change, were: density 3% low and 4% (32 cases, and 1 with no value); Young's modulus 14% low and 20% (32 cases); index 7% high and 11% (18 cases); dielectric constant κ 4% high and 24% (8 cases, and 2 with no value); Tauc gap 22% low and 29% (27 cases). Over amorphous materials of all sorts, they were 1% high and 2% for 50 bond lengths, and 1% high and 13% for 53 coordination numbers. Between like materials the Tauc gap did no better than predicting no change. There were too few cases to judge dielectric constant κ. No formation energy or thermal conductivity was compared.", "properties": {"density": {"bar": "met", "least_change_taken_as_resolved": "10%"}, "Young's modulus": {"bar": "missed, with an error in a change of 20%, against a bar of 13% and 44% for predicting no change", "least_change_taken_as_resolved": "22%"}, "refractive index": {"bar": "missed, with an error in a change of 11%, against a bar of 3.5% and 22% for predicting no change", "least_change_taken_as_resolved": "13%"}, "mean bond length": {"bar": "missed, with an error in a change of 2.7% among films, against a bar of 2% and 22% for predicting no change", "least_change_taken_as_resolved": "4%"}, "mean coordination number": {"bar": "missed, with an error in a change of 13% (15% among films), against a bar of 10% and 69% for predicting no change", "least_change_taken_as_resolved": "17%"}}, "failed": {"Tauc gap, between like materials": "an error in a change of 29%, against a bar of 9% and 24% for predicting no change"}}, "atoms_in_the_cell": {"As": 18, "Ga": 6, "Ge": 14, "Se": 62}, "density_g_per_cm3": 4.331, "youngs_modulus_gpa": 18.255, "mean_coordination": 2.62, "mean_bond_length_angstrom": 2.41, "formation_energy_ev_per_atom": -0.206, "static_dielectric_constant": 10.03, "refractive_index": 2.589, "tauc_gap_ev": 1.715, "bulk_modulus_gpa": 14.083, "shear_modulus_gpa": 7.109, "electronic_dielectric_constant": 6.553, "hse06_gap_between_levels_at_gamma_ev": 1.991, "failures": [], "structure_from_the_learned_potential": {"cubic_cell_side_angstrom": 14.281, "positions_angstrom": {"As": [[6.054, 7.952, 5.777], [0.108, 11.634, 8.727], [1.548, 5.02, 7.014], [0.468, 4.001, 3.381], [1.607, 6.819, 8.723], [10.023, 0.026, 8.958], [2.247, 0.215, 2.556], [10.772, 4.014, 11.981], [7.564, 2.324, 7.172], [10.383, 13.151, 2.818], [7.484, 5.792, 8.529], [2.711, 2.112, 12.751], [5.363, 6.276, 12.302], [12.808, 12.605, 2.926], [4.145, 8.907, 7.048], [0.236, 3.583, 11.002], [6.322, 11.75, 7.032], [13.176, 6.469, 5.601]], "Ga": [[5.35, 7.652, 2.005], [2.038, 10.452, 11.4], [6.477, 4.231, 2.937], [12.746, 11.148, 12.064], [1.09, 12.355, 0.187], [3.98, 9.648, 14.208]], "Ge": [[11.0, 10.741, 8.602], [10.997, 7.266, 3.033], [7.41, 1.605, 1.526], [0.479, 13.049, 5.576], [9.211, 11.155, 11.676], [4.66, 10.594, 3.385], [0.278, 8.724, 13.976], [3.459, 2.975, 3.882], [3.576, 14.074, 7.732], [12.496, 5.721, 0.058], [10.73, 9.823, 4.789], [8.283, 13.135, 0.214], [8.26, 7.433, 11.659], [5.159, 1.611, 9.724]], "Se": [[9.098, 8.368, 3.893], [3.728, 8.312, 3.629], [2.096, 4.551, 9.435], [12.34, 5.899, 11.985], [8.633, 4.491, 6.871], [11.583, 5.303, 4.231], [5.447, 10.229, 8.599], [4.496, 13.59, 9.871], [11.641, 12.91, 7.874], [10.905, 3.514, 9.631], [9.495, 0.917, 6.779], [12.499, 3.372, 0.628], [3.991, 7.01, 8.495], [4.144, 2.101, 7.62], [8.767, 10.731, 9.383], [0.123, 6.735, 1.002], [9.673, 9.042, 12.724], [7.817, 7.87, 7.414], [11.177, 9.009, 6.998], [9.761, 11.544, 1.164], [3.183, 13.422, 0.637], [9.978, 12.053, 4.916], [4.789, 2.835, 11.699], [12.402, 2.385, 12.769], [6.762, 10.181, 5.113], [12.563, 9.049, 3.424], [2.394, 3.856, 1.935], [5.98, 9.962, 1.292], [0.591, 12.326, 12.051], [13.513, 13.692, 0.931], [7.529, 5.737, 13.165], [12.549, 9.895, 14.08], [11.968, 1.413, 9.579], [13.459, 4.635, 7.16], [1.122, 8.266, 11.847], [8.239, 2.655, 3.463], [1.432, 2.568, 5.078], [9.461, 6.401, 9.862], [0.973, 6.188, 4.359], [10.962, 12.713, 11.932], [10.465, 6.67, 0.818], [13.058, 0.08, 4.6], [3.974, 7.169, 14.267], [7.297, 12.242, 12.521], [1.743, 10.097, 1.038], [6.115, 8.233, 11.115], [2.155, 10.552, 9.012], [1.169, 14.225, 7.577], [7.466, 2.194, 9.598], [6.594, 13.654, 1.777], [4.344, 0.825, 3.617], [9.127, 1.063, 14.218], [1.552, 4.257, 12.875], [7.269, 6.398, 2.404], [1.878, 12.409, 3.784], [1.344, 1.438, 10.868], [12.748, 9.794, 9.977], [5.744, 3.153, 0.868], [4.937, 4.49, 4.8], [4.308, 12.607, 6.033], [14.129, 10.909, 6.421], [4.143, 10.95, 12.29]]}}, "structure_relaxed_by_dft": {"cubic_cell_side_angstrom": 14.333, "positions_angstrom": {"As": [[6.072, 7.992, 5.845], [0.112, 11.65, 8.836], [1.57, 5.067, 6.961], [0.498, 4.132, 3.281], [1.556, 6.881, 8.648], [10.141, 0.062, 8.96], [2.228, 0.146, 2.613], [10.791, 4.066, 11.966], [7.628, 2.28, 7.132], [10.462, 13.218, 2.808], [7.513, 5.746, 8.614], [2.684, 2.018, 12.608], [5.422, 6.218, 12.527], [12.861, 12.591, 2.949], [4.16, 9.009, 7.097], [0.196, 3.634, 10.959], [6.348, 11.802, 7.12], [13.213, 6.519, 5.608]], "Ga": [[5.395, 7.704, 2.091], [2.088, 10.46, 11.493], [6.456, 4.263, 2.999], [12.834, 11.165, 12.134], [1.119, 12.338, 0.216], [4.005, 9.674, 14.331]], "Ge": [[11.07, 10.829, 8.63], [11.064, 7.348, 3.009], [7.394, 1.653, 1.564], [0.468, 13.038, 5.634], [9.281, 11.253, 11.748], [4.722, 10.649, 3.479], [0.291, 8.714, 14.035], [3.446, 2.988, 3.884], [3.568, 14.065, 7.716], [12.529, 5.719, 0.031], [10.756, 9.908, 4.786], [8.31, 13.258, 0.22], [8.305, 7.47, 11.726], [5.185, 1.582, 9.674]], "Se": [[9.148, 8.41, 3.898], [3.775, 8.387, 3.731], [2.044, 4.645, 9.449], [12.444, 5.919, 12.008], [8.586, 4.512, 6.863], [11.675, 5.361, 4.173], [5.509, 10.257, 8.673], [4.451, 13.641, 9.893], [11.748, 12.972, 7.862], [10.943, 3.561, 9.613], [9.647, 0.976, 6.789], [12.363, 3.368, 0.564], [3.959, 7.088, 8.511], [4.214, 2.015, 7.538], [8.856, 10.829, 9.448], [0.13, 6.7, 0.984], [9.667, 9.122, 12.798], [7.794, 7.86, 7.555], [11.013, 9.1, 7.023], [9.804, 11.642, 1.139], [3.216, 13.375, 0.722], [9.981, 12.134, 4.891], [4.737, 2.893, 11.571], [12.372, 2.388, 12.735], [6.872, 10.203, 5.227], [12.615, 9.138, 3.441], [2.464, 3.897, 1.9], [6.013, 10.01, 1.365], [0.634, 12.353, 12.13], [13.583, 13.671, 0.954], [7.652, 5.767, 13.267], [12.609, 9.876, 14.127], [12.062, 1.483, 9.578], [13.526, 4.674, 7.164], [1.147, 8.269, 11.911], [8.225, 2.681, 3.521], [1.344, 2.611, 4.959], [9.514, 6.451, 9.92], [1.016, 6.272, 4.428], [11.077, 12.767, 11.99], [10.511, 6.699, 0.813], [13.106, 0.006, 4.623], [3.992, 7.195, 0.085], [7.361, 12.379, 12.556], [1.735, 10.076, 1.083], [6.099, 8.068, 11.132], [2.187, 10.601, 9.102], [1.172, 14.307, 7.543], [7.504, 2.151, 9.557], [6.62, 13.729, 1.803], [4.315, 0.818, 3.683], [9.122, 1.153, 14.299], [1.484, 4.128, 12.92], [7.298, 6.409, 2.473], [1.892, 12.385, 3.863], [1.309, 1.486, 10.697], [12.834, 9.848, 9.993], [5.716, 3.204, 0.913], [4.889, 4.522, 4.847], [4.294, 12.525, 6.054], [14.171, 10.912, 6.518], [4.2, 10.934, 12.385]]}}, "run_times": ["melt and quench on a learned NEP in LAMMPS, and an anneal on PET-MAD-S 1.6, 6 runs (100 atoms): 705 to 1,237 s each on 4 vCPUs (AMD EPYC, Intel Xeon).", "r²SCAN+rVV10 relaxation in VASP, 6 runs (100 atoms): 417 to 2,350 s each on 16 vCPUs (AMD EPYC, Intel Xeon).", "r²SCAN response to a field in VASP, 4 runs (100 atoms): 1,750 to 2,297 s each on 16 vCPUs (AMD EPYC, Intel Xeon).", "r²SCAN+rVV10 force constants in VASP, 4 runs (100 atoms): 417 to 1,041 s each on 16 vCPUs (AMD EPYC, Intel Xeon).", "r²SCAN+rVV10 elastic constants in VASP, 6 runs (100 atoms): 791 to 1,282 s each on 16 vCPUs (AMD EPYC, Intel Xeon).", "HSE06 levels in VASP, 4 runs (100 atoms): 172 to 358 s each on 16 vCPUs (AMD EPYC, Intel Xeon).", "r²SCAN optical spectrum in VASP, 4 runs (100 atoms): 404 to 641 s each on 16 vCPUs (AMD EPYC, Intel Xeon)."]}